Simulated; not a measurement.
{"formula": "Pd4Cu5Ge", "space_group": "P-1", "property": "electric field gradients and quadrupole couplings", "method": {"name": "r²SCAN", "program": "our DFT code", "known_error": "In our tests on 74 crystals, 83 quadrupole couplings of various elements lay typically 10% from the measured ones, and within 25% four times in five, though small ones can be far off."}, "notes": ["The gradients are for atoms at rest. Vzz is the tensor's principal value of largest size. A coupling is the size of eQVzz/h, for the isotope's tabulated quadrupole moment Q (Stone, IAEA, INDC(NDS)-0833, 2021). A site's number counts its element's sites in the structure's order."], "caution": "Some of these results are doubtful; see the notes after them.", "values": {"sites": {"Pd1": {"Vzz_1e21_V_per_m2": 4.09, "asymmetry": 0.49, "isotope": "105Pd", "quadrupole_coupling_size_MHz": 65.3, "highest_NQR_line_MHz": 18.8}, "Pd2": {"Vzz_1e21_V_per_m2": 4.89, "asymmetry": 0.44, "isotope": "105Pd", "quadrupole_coupling_size_MHz": 78.0, "highest_NQR_line_MHz": 22.6}, "Cu1": {"Vzz_1e21_V_per_m2": 4.11, "asymmetry": 0.48, "Vzz_axis": "at 55° to its shortest bond (to Cu)", "isotope": "63Cu", "quadrupole_coupling_size_MHz": 21.9, "highest_NQR_line_MHz": 11.4}, "Cu2": {"Vzz_1e21_V_per_m2": 1.7, "asymmetry": 0.57, "Vzz_axis": "towards a neighbouring Cu", "isotope": "63Cu", "quadrupole_coupling_size_MHz": 9.06, "highest_NQR_line_MHz": 4.77}, "Cu3": {"Vzz_1e21_V_per_m2": 1.15, "asymmetry": 0.43, "Vzz_axis": "at 66° to its shortest bond (to Cu)", "isotope": "63Cu", "quadrupole_coupling_size_MHz": 6.09, "highest_NQR_line_MHz": 3.14}, "Ge": {"Vzz_1e21_V_per_m2": 8.75, "asymmetry": 0.18, "isotope": "73Ge", "quadrupole_coupling_size_MHz": 41.5, "highest_NQR_line_MHz": 6.89}}}, "structure": {"cell": {"a": 4.412, "b": 5.277, "c": 6.106, "alpha": 75.97, "beta": 74.07, "gamma": 79.79}, "sites": [["Pd", "2i", 0.1824, 0.7895, 0.6151], ["Pd", "2i", 0.3761, 0.6008, 0.1988], ["Cu", "1a", 0, 0, 0], ["Cu", "2i", 0.219, 0.2827, 0.6011], ["Cu", "2i", 0.4117, 0.0831, 0.2009], ["Ge", "1c", 0, 0.5, 0]], "relaxed_in": "r²SCAN", "starting_structure": "a calculated one from the Alexandria database"}, "ground_state": {"method": "r²SCAN", "program": "our DFT code", "energy_above_hull_meV_per_atom": 28, "magnetic_order": "none"}, "notes_on_the_results": {"notes": ["By Löwdin's projections, Cu1's d orbitals hold 9.77 electrons, and dxy + dx²−y² − (dxz + dyz)/2 − dz² is +0.03, with z along the axis of Vzz; Cu2's d orbitals hold 9.78 electrons, and dxy + dx²−y² − (dxz + dyz)/2 − dz² is +0.01, with z along the axis of Vzz; Cu3's d orbitals hold 9.79 electrons, and dxy + dx²−y² − (dxz + dyz)/2 − dz² is +0.01, with z along the axis of Vzz. These counts move charge from anions to cations, so they compare only between sites with like neighbours, and to about 0.03 electron. A positive imbalance makes Vzz more positive, but uneven p orbitals, which aren't counted, often outweigh it.", "The gradient at Pd1 and Pd2 is what is left of large parts that cancel. In our repeats of gradients over 0.3 × 10²¹ V/m² that passed our other checks, our DFT code's and VASP's sizes differed by over a quarter at 3 of 36 sites of Pd and 12 of 55 of Pt.", "At Pd1, Pd2 and Ge, a coarser mesh of k-points may change the gradient by up to a quarter, or by 0.04 × 10²¹ V/m² where it is small."]}, "run_times": {"this_property": ["Our DFT code, r²SCAN single point with electric field gradients, 2 runs (10 atoms): 66 s (1,440 k-points) and 96 s (3,120 k-points) on 16 vCPUs (AMD EPYC).", "Our DFT code, r²SCAN single point (10 atoms, 672 k-points): 51 s on 16 vCPUs (AMD EPYC).", "Together these used 57 vCPU-minutes."]}}